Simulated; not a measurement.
{"formula": "TiTa2Mo5", "space_group": "I4/mmm", "property": "relaxed structure and formation energy", "method": {"name": "r²SCAN", "program": "dft", "known_error": "On alloys and other crystals with few anions or none in our tests, it missed measured formation enthalpies by 0.05 eV per atom and volumes by 1.5% on average. Its competing phases and elements may have used any of our builds. Put on one zero, their energies agreed within 0.13 meV per atom in nine of ten, but about one magnetic run in fifty ended in another state."}, "notes": ["A learned potential took the relaxation's first steps, and DFT finished it. No distortion of lower symmetry was looked for, except any that an order of spins or orbitals brings, so the crystal may be unstable against one.", "The values with spin–orbit coupling rest on a further run, with no atom moved. All the others leave it out.", "The hull is built from a list of measured and predicted phases of these elements, in the same method. Most of those were relaxed by a learned potential and then loosely by DFT, which in a few left the potential's cell as it was.", "In our tests the cohesive energies of 22 transition metals missed by 0.4 eV per atom on average, and a compound carries its elements' errors in proportion.", "The states at the Fermi level are averaged over about 0.1 eV.", "A label such as Mo1 counts that element's sites, in the structure's order.", "The formation energy is relative to ω-Ti (lower in r²SCAN than its usual form), bcc Ta and bcc Mo.", "Our list of phases has no other structure of this formula, so none was compared."], "values": {"formation_energy_eV_per_atom": -0.132, "energy_above_hull_meV_per_atom": 48, "cohesive_energy_eV_per_atom": 6.23, "band_gap_eV": 0.0, "states_at_fermi_level_per_eV_per_atom": 0.67, "unenhanced_sommerfeld_coefficient_mJ_per_K2_per_mol_of_atoms": 1.59, "density_g_per_cm3": 11.45, "volume_Å3_per_atom": 16.12, "magnetic_order": "none", "formation_energy_with_spin_orbit_eV_per_atom": -0.136, "band_gap_with_spin_orbit_eV": 0.0, "states_at_fermi_level_with_spin_orbit_per_eV_per_atom": 0.66, "dimensions_of_bonding": 3, "is_polar": false, "nearest_neighbours_Å": {"Mo–Mo": 2.76, "Ta–Mo": 2.76, "Ti–Mo": 2.76}, "neighbours": {"Ti": "10 Mo (8 at 2.76 and 2 at 3.18 Å) and 4 Ta at 3.18 Å", "Ta": "10 Mo (8 at 2.76 and 2 at 3.18 Å), 2 Ti at 3.18 Å and 2 Ta at 3.18 Å", "Mo1": "8 Mo at 2.76 Å, 4 Ta at 3.18 Å and 2 Ti at 3.18 Å", "Mo2": "2 Ti at 2.76 Å, 4 Ta at 2.76 Å and 8 Mo (2 at 2.76 and 6 at 3.18 Å)"}, "lowest_mixture_of_other_formulas": [{"formula": "Ta2Mo3", "space_group": "I4/mmm", "share_of_atoms": 0.625, "formation_energy_eV_per_atom": -0.199, "structure_is_from": "Alexandria"}, {"formula": "TiMo2", "space_group": "I4/mmm", "share_of_atoms": 0.375, "formation_energy_eV_per_atom": -0.147, "structure_is_from": "OQMD"}], "energy_above_that_mixture_meV_per_atom": 48}, "structure": {"cell": {"a": 6.365, "c": 6.367}, "sites": [["Ti", "2a", 0, 0, 0], ["Ta", "4c", 0, 0.5, 0], ["Mo", "2b", 0, 0, 0.5], ["Mo", "8f", 0.25, 0.25, 0.25]], "relaxed_in": "r²SCAN", "before_relaxation": {"source": "a calculated one from the Alexandria database", "space_group": "I4/mmm", "cell": {"a": 6.391, "c": 6.404}, "sites": [["Ti", "2a", 0, 0, 0], ["Ta", "4c", 0, 0.5, 0], ["Mo", "2b", 0, 0, 0.5], ["Mo", "8f", 0.25, 0.25, 0.25]]}}, "notes_on_the_results": {"notes": ["No lower state came from starting with parallel spins."]}, "run_times": {"relaxation_and_ground_state": ["The learned potential PET-MAD, first guess at the structure, which DFT may not use (8 atoms): 12 s on 4 vCPUs (AMD EPYC).", "r²SCAN single point, 5 runs (8 atoms): from 5 s (256 k-points, light settings) to 11 s (256 k-points, spin-polarised, light settings) on 4 vCPUs (Intel Xeon), summing to 45 s.", "r²SCAN relaxation (8 atoms, 256 k-points, 5 steps): 9 s on 4 vCPUs (Intel Xeon).", "r²SCAN single point with band energies (8 atoms, 7×7×7 k-mesh, bands at 163 k-points): 24 s on 4 vCPUs (Intel Xeon).", "r²SCAN single point with density of states (8 atoms, 6×6×6 k-mesh, 12×12×12 k-mesh for the density of states): 18 s on 4 vCPUs (Intel Xeon).", "r²SCAN+SOC single point with density of states (8 atoms, 6×6×6 k-mesh, 12×12×12 k-mesh for the density of states): 20 s on 16 vCPUs (Intel Xeon).", "Together these used 13 vCPU-minutes."]}}